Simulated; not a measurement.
{"formula": "CsMgTiI6", "space_group": "C2", "property": "band gap", "method": {"name": "HSE06, without phonons or spin–orbit coupling, but for the values that name the coupling", "program": "dft", "known_error": "In our tests on 44 magnetic insulators of 3d metals, HSE06 missed the measured gap, mostly an edge of absorption, by 0.7 eV on average, and was usually too wide."}, "notes": ["The least direct gap is taken within one spin.", "HSE06's band edges were sought on its k-mesh, at points where the ground state's bands lie at or near their edges, and where its own levels pointed to a narrower gap. So a place that symmetry doesn't fix is usually taken from those bands, and is only rough.", "HSE06 can hold up moments and open a false gap in a compound that is really a metal, as many with one d electron or a mixed valence are.", "That is with the moments along c, and is only an estimate, since a magnet's band edges may be other states in the two methods.", "Coordinates of k are in the reciprocal axes of the conventional cell.", "The remaining notes are on the crystal's structure and ground state.", "The crystal's structure is within 0.1 Å of space group P312.", "r²SCAN+U+rVV10 can choose the wrong magnetic order, or give one to a crystal that really has none.", "A U can give moments to a compound with one d electron that really has none, as it does the metal SrVO₃, and VO₂, whose ions really pair.", "With a U, an order of the d orbitals can distort a crystal far more than it really does."], "caution": "The crystal's structure or ground state is in some doubt; see the notes after the results.", "structure": {"cell": {"a": 7.385, "b": 12.724, "c": 8.623, "beta": 90.38}, "sites": [["Cs", "2a", 0, 0, 0], ["Mg", "2b", 0, 0.3303, 0.5], ["Ti", "2b", 0, 0.6673, 0.5], ["I", "4c", 0.1387, 0.5029, 0.6882], ["I", "4c", 0.1765, 0.8165, 0.6896], ["I", "4c", 0.1895, 0.1804, 0.6932]], "relaxed_in": "r²SCAN+U+rVV10 (U = 1.4 eV on Ti)", "starting_structure": "a calculated one from the Alexandria database"}, "values": {"band_gap_eV": 2.4, "gap_type": "indirect, but nearly direct", "valence_top_at": "near k = (0.5, 0.01, 0.4)", "conduction_bottom_at": "zone-boundary point k = (0.5, 0.5, −0.5)", "least_direct_gap_eV": 2.41, "least_direct_gap_at": "zone-boundary point k = (0.5, 0.5, −0.5)", "band_gap_with_spin_orbit_eV": 2.35, "sizes_of_the_largest_moments_within_atomic_spheres_μB": {"Ti": 0.93}}, "ground_state": {"method": "r²SCAN+U+rVV10", "program": "dft", "energy_above_hull_meV_per_atom": 61, "band_gap_eV": 1.58, "band_gap_with_spin_orbit_eV": 1.53, "magnetic_order": "ferromagnetic", "kind_of_order_is_decided_in_this_method": false}, "notes_on_the_results": {"notes": ["At their nearest, the two edges' k-points lie 0.25 Å⁻¹ apart.", "Both edges belong to the majority spin.", "The gap with spin–orbit coupling is HSE06's, less the 0.05 eV that the coupling takes from the gap in r²SCAN+U+rVV10 on this structure.", "The remaining notes are on the crystal's structure and ground state.", "The crystal's relaxation began in space group P312 with 9 atoms in the primitive cell, and didn't keep that symmetry.", "The magnetic order is undecided, since the lowest states are too close to rank with confidence. The spins lie 7.4 Å or more apart and hardly couple, so they would be paramagnetic at all but the lowest temperatures.", "The gap depends on the order: in r²SCAN+U+rVV10 and on the same k-points, another state, with opposed spins and no net moment, has a gap that is 0.14 eV wider."]}, "run_times": {"this_property": ["HSE06 single point with band energies (9 atoms, 3×3×3 k-mesh, bands at 7 k-points, spin-polarised): 2.8 min on 16 vCPUs (Intel Xeon)."]}}